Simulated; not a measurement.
{"formula": "Pt3Sb", "space_group": "I4/mmm", "property": "shifts of the vibrations at Γ with pressure", "method": {"name": "harmonic modes at Γ, from force constants by perturbation theory in r²SCAN, in cells with 2% less and more volume, with the shape and atoms relaxed", "program": "The DFT code, with our own scripts for the modes and their slopes", "known_error": "In our only test on a metal, Sb, the slope was nearly twice the measured one, while in 14 insulators without moments, half of 62 measured slopes, all under 10 cm⁻¹ per GPa, were met within 0.4."}, "notes": ["A Grüneisen parameter is −d ln ν/d ln V, and a slope is that times the frequency over the bulk modulus, both at zero pressure and 0 K.", "A line whose frequency is imaginary or zero is given no shift.", "Under 50 cm⁻¹ neither a Grüneisen parameter nor a slope counts as a value, since a small error in the forces can change them much.", "In our tests, two codes' Grüneisen parameters differed by up to 0.15 for lines above 170 cm⁻¹, and mostly by up to 0.4 for those from 90 to 150, and none under 90 was compared. For a line near 90 cm⁻¹ that pressure softens fast, they were −5.9 and −4.4.", "In our tests on 20 non-magnetic metals in r²SCAN, 1.5 times the k-points along each axis changed the highest line's Grüneisen parameter by 3% or less in 18, and by 10 and 14% in the other two.", "A negative frequency is an imaginary one.", "The k-points can move a metal's low modes far: in our tests a denser mesh raised one by half in one metal, and made a large imaginary one real in another.", "Wavevectors q are in the reciprocal axes of the conventional cell.", "The values leave out spin–orbit coupling."], "caution": "Some of these results are doubtful; see the notes after them.", "values": {"highest_mode_slope_cm-1_per_GPa": 1.9, "highest_mode_gruneisen_parameter": 2.1, "least_gruneisen_parameter_of_modes_from_50_cm-1": 1.5, "modes": [{"frequency_cm-1": -18, "symmetry": "B1g", "allowed_in": "Raman", "gruneisen_parameter": null, "slope_cm-1_per_GPa": null, "kinetic_energy_and_motion": "Pt 100%"}, {"frequency_cm-1": 37, "symmetry": "Eu", "allowed_in": "infrared", "gruneisen_parameter": null, "slope_cm-1_per_GPa": null, "kinetic_energy_and_motion": "Pt 98%"}, {"frequency_cm-1": 39, "symmetry": "A2u", "allowed_in": "infrared", "gruneisen_parameter": null, "slope_cm-1_per_GPa": null, "kinetic_energy_and_motion": "Pt 60%, Sb 40%; stretches Pt–Sb"}, {"frequency_cm-1": 50, "symmetry": "Eg", "allowed_in": "Raman", "gruneisen_parameter": null, "slope_cm-1_per_GPa": null, "kinetic_energy_and_motion": "Pt 66%, Sb 34%"}, {"frequency_cm-1": 62, "symmetry": "Eu", "allowed_in": "infrared", "gruneisen_parameter": 4.0, "slope_cm-1_per_GPa": 1.4, "kinetic_energy_and_motion": "Pt 91%"}, {"frequency_cm-1": 79, "symmetry": "B2u", "allowed_in": "neither Raman nor infrared", "gruneisen_parameter": 2.5, "slope_cm-1_per_GPa": 1.1, "kinetic_energy_and_motion": "Pt 100%"}, {"frequency_cm-1": 104, "symmetry": "Eg", "allowed_in": "Raman", "gruneisen_parameter": 3.7, "slope_cm-1_per_GPa": 2.1, "kinetic_energy_and_motion": "Sb 55%, Pt 45%; stretches Pt–Sb"}, {"frequency_cm-1": 108, "symmetry": "Eu", "allowed_in": "infrared", "gruneisen_parameter": 3.4, "slope_cm-1_per_GPa": 2.0, "kinetic_energy_and_motion": "Sb 69%, Pt 31%; stretches Pt–Sb"}, {"frequency_cm-1": 116, "symmetry": "A1g", "allowed_in": "Raman", "gruneisen_parameter": 1.5, "slope_cm-1_per_GPa": 1.0, "kinetic_energy_and_motion": "Pt 95%"}, {"frequency_cm-1": 123, "symmetry": "A2u", "allowed_in": "infrared", "gruneisen_parameter": 2.1, "slope_cm-1_per_GPa": 1.4, "kinetic_energy_and_motion": "Pt 66%, Sb 34%; stretches Pt–Sb"}, {"frequency_cm-1": 150, "symmetry": "A1g", "allowed_in": "Raman", "gruneisen_parameter": 2.1, "slope_cm-1_per_GPa": 1.7, "kinetic_energy_and_motion": "Sb 95%; stretches Pt–Sb"}, {"frequency_cm-1": 152, "symmetry": "A2u", "allowed_in": "infrared", "gruneisen_parameter": 2.5, "slope_cm-1_per_GPa": 2.0, "kinetic_energy_and_motion": "Pt 91%"}, {"frequency_cm-1": 164, "symmetry": "Eg", "allowed_in": "Raman", "gruneisen_parameter": 2.1, "slope_cm-1_per_GPa": 1.9, "kinetic_energy_and_motion": "Pt 89%"}, {"frequency_cm-1": 165, "symmetry": "Eu", "allowed_in": "infrared", "gruneisen_parameter": 2.1, "slope_cm-1_per_GPa": 1.9, "kinetic_energy_and_motion": "Pt 97%"}], "bulk_modulus_GPa": 184, "percent_change_of_axes_for_1_percent_of_volume": {"a": 0.23, "c": 0.55}}, "structure": {"cell": {"a": 3.951, "c": 17.229}, "sites": [["Pt", "4c", 0, 0.5, 0], ["Pt", "4d", 0, 0.5, 0.25], ["Pt", "4e", 0, 0, 0.1135], ["Sb", "4e", 0, 0, 0.3641]], "relaxed_in": "r²SCAN", "starting_structure": "a calculated one from the Materials Project"}, "ground_state": {"method": "r²SCAN", "program": "dft", "energy_above_hull_meV_per_atom": 79, "magnetic_order": "none"}, "notes_on_the_results": {"notes": ["If it's really a metal, free electrons largely hide the infrared lines.", "The lowest frequency is too near zero to tell whether the crystal would distort, since for such a vibration a real one under 20 cm⁻¹ can't be told from an imaginary one.", "Its harmonic spectrum, by frozen waves, has a mode of 50i cm⁻¹ at q = (1/2, 1/2, 1/2), so the crystal may distort at 0 K, and all of this is for the undistorted structure.", "The remaining notes are on the crystal's structure and ground state.", "Spin–orbit coupling takes the ground state's density of states at the Fermi level from 0.13 to 0.18 per eV per atom."]}, "run_times": {"this_property": ["r²SCAN relaxation in a fixed cell, 5 runs (8 atoms, 675 k-points): from 9 s (2 steps) to 14 s (4 steps) on 16 vCPUs (AMD EPYC), summing to 55 s.", "r²SCAN DFPT Γ-point phonons with their ground state, 3 runs (8 atoms, 675 k-points): 19 to 21 min each on 16 vCPUs (AMD EPYC), summing to 60 min.", "Together these used 16 vCPU-hours."]}}